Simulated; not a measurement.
{"formula": "Ag2VF8", "space_group": "C2/m", "property": "Bader charges", "method": {"name": "r²SCAN+rVV10, with Bader's analysis of the density", "program": "our DFT code", "known_error": "In our tests on over 100 crystals, our DFT code's and VASP's mean charges of an element differed by 0.01 e in the median, and by about 0.3 e at most, in perchlorates, where our DFT code's match a calculation with all the electrons."}, "notes": ["Sites are numbered by element in the order of the structure's list, and are given only where an element's atoms differ by 0.05 e or more.", "A Bader charge is not an oxidation state: in a salt it's usually smaller, and in an alloy it also counts how the atoms share the space.", "Our own script averages the atoms' charges, and gives any maximum of the density on a bond between two like atoms of a non-metal or metalloid to those atoms.", "Electrons between the atoms, as in an electride, count as an atom's unless the density has a maximum there.", "The remaining notes are on the crystal's structure and ground state.", "Without a U, r²SCAN+rVV10 can turn an insulating oxide or halide with moments into a metal.", "r²SCAN+rVV10 can give a metal moments that are too large, or that the real one lacks, and can choose the wrong order."], "caution": "The crystal's structure or ground state is in some doubt; see the notes after the results.", "values": {"mean_charges_e": {"Ag": 1.12, "V": 2.61, "F": -0.61}, "charges_of_unlike_sites_e": {"F1": -0.58, "F2": -0.64, "F3": -0.6}, "mean_basin_volumes_Å3": {"Ag": 16.2, "V": 5.7, "F": 13.4}}, "structure": {"cell": {"a": 9.34, "b": 7.376, "c": 4.392, "beta": 105.76}, "sites": [["Ag", "4i", 0.3576, 0, 0.6768], ["V", "2a", 0, 0, 0], ["F", "4i", 0.1196, 0, 0.7487], ["F", "4i", 0.392, 0, 0.2007], ["F", "8j", 0.1145, 0.1713, 0.2353]], "relaxed_in": "r²SCAN+rVV10", "starting_structure": "a calculated one from the Alexandria database"}, "ground_state": {"method": "r²SCAN+rVV10", "program": "our DFT code", "energy_above_hull_meV_per_atom": 41, "magnetic_order": "ferromagnetic", "kind_of_order_is_decided_in_this_method": false}, "notes_on_the_results": {"notes": ["The remaining notes are on the crystal's structure and ground state.", "The crystal's relaxation moved far from the starting structure.", "The magnetic order is undecided, since the lowest states are too close to rank with confidence."]}, "run_times": {"this_property": ["Our DFT code, r²SCAN+rVV10 single point with Bader charges (11 atoms, 660 k-points, spin-polarised): 44 s on 16 vCPUs (AMD EPYC)."]}}